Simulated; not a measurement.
{"formula": "Ca3Bi2", "space_group": "P-3m1", "property": "band gap under pressure", "method": {"name": "r²SCAN+rVV10, from cells of slightly less and more volume with the shape and atoms relaxed, at 0 K", "program": "dft", "known_error": "In our tests of r²SCAN on nine mostly stiff crystals without moments, the gap's dE/d ln V was on average 1.0 eV from the measured one and its dE/dP 7 meV per GPa, though a soft crystal's error per GPa can be many times that."}, "notes": ["The slopes leave out spin–orbit coupling, which can change them.", "The remaining notes are on the crystal's structure and ground state.", "Without spin–orbit coupling, the gap in r²SCAN+rVV10 of a compound of Pb, Bi or Po can be far wider than the real one, as it is in PbTe and Bi₂Te₃.", "With spin–orbit coupling a gap in r²SCAN+rVV10 is usually too narrow, so it needn't be nearer the real one than the gap without."], "caution": "The crystal's structure or ground state is in some doubt; see the notes after the results.", "structure": {"cell": {"a": 5.206, "c": 7.456}, "sites": [["Ca", "1a", 0, 0, 0], ["Ca", "2d", "1/3", "2/3", 0.3376], ["Bi", "2d", "1/3", "2/3", 0.7802]], "relaxed_in": "r²SCAN+rVV10", "starting_structure": "a calculated one from the Open Quantum Materials Database"}, "values": {"gap_slope_with_pressure_meV_per_GPa": -262, "gap_slope_with_log_volume_eV": 6.5, "least_direct_gap_slope_with_log_volume_eV": 3.21, "hydrostatic_bulk_modulus_GPa": 24.8}, "ground_state": {"method": "r²SCAN+rVV10", "program": "dft", "energy_above_hull_meV_per_atom": 27, "band_gap_eV": 1.02, "band_gap_with_spin_orbit_eV": 0.78, "magnetic_order": "none"}, "notes_on_the_results": {"notes": ["With 2% less and more volume (steps of 0.02 in ln V), and the shape and atoms relaxed, the pressure changes by +0.45 and −0.54 GPa, which is a bulk modulus of 24.8 GPa. Each 1% of volume changes a by −0.10% and c by 1.21%.", "The r²SCAN+rVV10 gap changes by −132 meV when squeezed and by +128 meV when stretched, so dE/d ln V is 6.50 eV and dE/dP is −261.6 meV per GPa.", "The least direct gap changes by −63 meV when squeezed and by +65 meV when stretched, so its dE/d ln V is 3.21 eV and its dE/dP is −129.1 meV per GPa.", "The remaining notes are on the crystal's structure and ground state.", "The crystal lies 27 meV per atom above another structure of this formula, one from our own calculations in space group Pnma."]}, "run_times": {"this_property": ["r²SCAN+rVV10 relaxation in a fixed cell, 7 runs (5 atoms, 240 k-points): from 9 s (1 step) to 18 s (4 steps) on 4 vCPUs (AMD EPYC), summing to 92 s.", "r²SCAN+rVV10 single point with band energies, 3 runs (5 atoms, bands at 25 k-points): from 7 s (75 k-points) to 8 s (144 k-points) on 4 vCPUs (AMD EPYC), summing to 22 s.", "Together these used 7.6 vCPU-minutes."]}}